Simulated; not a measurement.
{"formula": "Ca2ScNi9", "space_group": "R-3m", "property": "orbital make-up of the electronic states", "method": {"name": "r²SCAN, with Löwdin's projections of the states", "program": "our DFT code", "known_error": "In our tests on 61 crystals, our DFT code and VASP agreed within 0.05 eV on a centre and 1 point on a share nine times in ten, but another choice of orbitals often changes a share by 10 to 60% of itself, and typically moves a centre by 0.1 eV, or by 0.3 for an early metal's d and 0.7 for a metal's p."}, "notes": ["Our DFT code projects the states on free atoms' orbitals, made orthogonal by Löwdin's method, and our own script averages over energy, so counts and shares are approximate.", "A shell's centre is the mean energy of the middle 80% of its filled states, over all its element's atoms, and its marks are the means around their 10% and 90% points. Its count includes its share of the bonds, so a formally empty shell has one too.", "Energies are from the Fermi level, and states are counted down to −12 eV, or −17 for Sc 3d. A shell may have gaps between its marks, so its centre is a mean and needn't be a level. Weight in a distant band can pull a mark far out, and the centre too.", "Densities of states are of both spins, and are converged to about 5%, except beside narrow peaks and in dips. Those at the Fermi level are averaged over about 0.1 eV, so beside a steep edge they take in its tail.", "The rest of the states lies in shells that aren't named, such as most elements' outer s, or in no orbital, as between the atoms. Most metals' empty p shells aren't projected on, so their neighbours' counts and shares take in part of that weight.", "The empty d shell of Ca is projected on for the shares, and not for the counts.", "The d shells of Ca and Sc are wide enough to take in part of the neighbours' states, so their weight in the filled states and at the Fermi level can be too high."], "caution": "The crystal's structure or ground state is in some doubt; see the notes after the results.", "structure": {"cell": {"a": 4.849, "c": 24.235}, "sites": [["Ca", "6c", 0, 0, 0.14], ["Sc", "3a", 0, 0, 0], ["Ni", "3b", 0, 0, 0.5], ["Ni", "6c", 0, 0, 0.3328], ["Ni", "18h", 0.166, 0.834, 0.4127]], "relaxed_in": "r²SCAN", "starting_structure": "a calculated one from the Alexandria database"}, "values": {"filled_shells": {"Sc 3d": {"electrons_per_atom": 1.8, "centre_eV": -2.47, "lower_mark_eV": -4.6, "upper_mark_eV": -0.6}, "Ni 3d": {"electrons_per_atom": 8.9, "centre_eV": -1.93, "lower_mark_eV": -3.5, "upper_mark_eV": -0.6}}, "states_at_the_fermi_level_per_eV_per_atom": 0.65, "mean_states_per_eV_per_atom_in_ranges_from_the_fermi_level": {"−1.5 to 0 eV": 1.85, "−0.3 to 0 eV": 0.72, "0 to 0.3 eV": 0.7, "0 to 1.5 eV": 0.62}, "shares_at_the_fermi_level_percent": {"Ni 3d": 75, "Ca 3d": 5, "Sc 3d": 4, "the rest": 16}, "states_at_the_fermi_level_per_eV_per_atom_of_its_element": {"Ca 3d": 0.18, "Sc 3d": 0.33, "Ni 3d": 0.65}}, "ground_state": {"method": "r²SCAN", "program": "our DFT code", "energy_above_hull_meV_per_atom": 32, "magnetic_order": "ferromagnetic", "kind_of_order_is_decided_in_this_method": false}, "notes_on_the_results": {"notes": ["Within 1.5 eV of the Fermi level the density of states, per eV and atom and averaged over about 0.1 eV, is highest (2.68) at −1.05 eV. Within 1.5 eV of the Fermi level it is lowest (0.45) at +0.70 eV.", "The remaining notes are on the crystal's structure and ground state.", "The magnetic order is undecided, since the lowest states are too close to rank with confidence. DFT often gives a metal weak moments that the real one lacks, so this one's may not be real."]}, "run_times": {"this_property": ["Our DFT code, r²SCAN single point with density of states, 2 runs (12 atoms, 9×9×9 k-mesh, 16×16×16 k-mesh for the density of states, spin-polarised): 63 to 78 s each on 16 vCPUs (AMD EPYC).", "Of these, the runs added for the analysis of the shells (methods run: r²SCAN) used 21 vCPU-minutes.", "Of these, the runs added for the analysis of the Fermi level (methods run: r²SCAN) used 17 vCPU-minutes.", "A calculation may also rest on runs that weren't added for it."]}}